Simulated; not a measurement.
{"formula": "YPd4Sn", "space_group": "C2/m", "property": "optical response and colour of a metal", "method": {"name": "r²SCAN", "program": "dft", "known_error": "In our tests on 21 metals, its reflectance near 633 nm missed the measured one by 4 percentage points in the median, but by 19 to 28 in copper, TiN and AuAl₂, and in an earlier test by 38 in VN."}, "notes": ["The spectrum is that of independent particles, without local fields or spin–orbit coupling. The free electrons' damping isn't calculated, but taken as 0.1 eV. The transitions between bands are smeared by 0.1 eV, and their lifetimes, which would smooth peaks and dips, are left out.", "A reflectance is a flat surface's at normal incidence, and the colour is that of its mirror reflection in daylight. They and ε are means over polarisations. The film is free-standing and has that mean ε, and the sunlight is AM1.5G. The sphere is far smaller than the wavelength, and a value for a range is a mean over photon energy.", "The lowest plasmon is taken as the first energy at which ε₁ rises through zero with an ε₂ under 2, or under 5 if that zero is sharp."], "structure": {"cell": {"a": 9.561, "b": 3.661, "c": 6.491, "beta": 110.98}, "sites": [["Y", "2a", 0, 0, 0], ["Pd", "4i", 0.33, 0, 0.1804], ["Pd", "4i", 0.3402, 0, 0.6553], ["Sn", "2c", 0, 0, 0.5]], "relaxed_in": "r²SCAN", "starting_structure": "a calculated one from the Alexandria database"}, "values": {"unscreened_plasma_energy_of_free_electrons_eV": 4.1, "least_unscreened_plasma_energy_over_polarisations_eV": 3.75, "polarisation_of_plasmon_and_onset": "in the direction in which the crystal conducts best", "lowest_plasmon_eV": null, "interband_onset_eV": null, "reflectance_percent": {"450 nm": 45, "550 nm": 51, "633 nm": 55, "650 nm": 55}, "permittivity_at_633_nm": {"ε1": -3.6, "ε2": 16}, "interband_ε2": {"0.5 eV": 60, "0.75 eV": 59, "1 eV": 37, "1.25 eV": 27, "1.5 eV": 21, "2 eV": 15, "3 eV": 11, "5 eV": 8.1}, "plasmonic_quality_−ε1/ε2_at_633_nm": 0.23, "colour_CIELAB": {"L*": 77, "a*": 1, "b*": 6, "C*": 6}, "sunlight_absorbed_by_an_opaque_piece_percent": 42, "daylight_through_a_10_nm_film_percent": 32, "width_of_hyperbolic_range_eV": 0.0, "absorption_of_a_small_sphere_in_water_um2_per_um3": {"400 to 700 nm": 20, "700 to 1350 nm": 5.8}, "mean_interband_ε2_from_800_to_2500_nm": 40}, "ground_state": {"method": "r²SCAN", "program": "dft", "energy_above_hull_meV_per_atom": 94, "magnetic_order": "none"}, "notes_on_the_results": {"notes": ["The free electrons' plasma energy is 4.10 eV (4.4 along b, 4.2 at 8° from a and 3.8 nearly perpendicular to the ab plane). The plasmon is given for light polarised in the direction in which the crystal conducts best. That polarisation's ε₁ first rises through zero at 3.96 eV, but with an ε₂ of 7.9 that is too damped to count as a plasmon. That polarisation has no plasmon up to 24 eV.", "Up to 8 eV, the mean ε₂ of the transitions between bands has a local peak of 61 at 0.6 eV. For light polarised in the direction in which the crystal conducts best, the ε₂ of the transitions between bands is already over 1 at 0.3 eV, the lowest energy that is looked at, so no onset is given.", "At 633 nm, by axis, ε is −7.8 + 16i nearly perpendicular to the ab plane, −2.5 + 16i at 6° from a and −0.39 + 15i along b. Depending on the polarisation, the reflectance runs from 49 to 61%, a contrast of 12 points.", "The absorption of a small sphere of it in water has no strong, clear peak between 0.5 and 5 eV, but rises to 60 μm² per μm³ by 5 eV. The sphere's plasmon needs ε₁ near −3.5 and a small ε₂.", "From 2.28 eV to 3.95 eV, ε₁ is negative for one polarisation and positive for another, and that is the widest of several such stretches. But to count as hyperbolic it has to be larger in size than ε₂ in both, and no such range is 0.05 eV wide. Within that stretch it comes nearest at 3.04 eV, where ε is −1.9 + 11i along b and 2.0 + 11i nearly perpendicular to the bc plane."]}, "run_times": {"this_property": ["r²SCAN single point with independent-particle optics (6 atoms, 576 k-points, 288-point k-mesh for the optics, 107 bands, k·p interpolation between the k-points): 2.7 min on 4 vCPUs (Intel Xeon)."]}}